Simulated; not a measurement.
{"formula": "CrRhAs", "space_group": "P-62m", "property": "plasma frequency and Fermi velocity", "method": {"name": "r²SCAN", "program": "The DFT code and BoltzTraP2 26.3.1", "known_error": "In our tests on 28 metals, its plasma frequencies missed the measured ones by 13% in the median and were mostly too high, most of all in the magnets Fe and FeSn, at 1.7 and 2.6 times the measured."}, "notes": ["BoltzTraP2 interpolated the bands from 558 irreducible k-points. The sums over the Fermi surface are at 300 K, without spin–orbit coupling, averaged over magnetic domains. The plasma frequency is Drude's, unscreened. All electrons are taken to have one mean free path λ, which isn't calculated. Correlations that make electrons heavier are left out.", "These are the figures of the magnetic order that is given, and can change much with that order.", "The remaining notes are on the crystal's structure and ground state.", "r²SCAN can give a metal moments that are too large, or that the real one lacks, and can choose the wrong order.", "r²SCAN's large moments on Cr made several metals' volumes over 5% too large in our tests."], "caution": "The crystal's structure or ground state is in some doubt; see the notes after the results.", "structure": {"cell": {"a": 6.438, "c": 3.747}, "sites": [["Cr", "3f", 0.4086, 0, 0], ["Rh", "3g", 0.7448, 0, 0.5], ["As", "1a", 0, 0, 0], ["As", "2d", "1/3", "2/3", 0.5]], "relaxed_in": "r²SCAN", "starting_structure": "a measured one from the Crystallography Open Database"}, "values": {"plasma_frequency_eV": 1.8, "rms_fermi_velocity_1e5_m_per_s": 2.34, "resistivity_times_mean_free_path_1e-16_ohm_m2": 40.2, "lowest_plasma_frequency_eV": 1.32, "highest_plasma_frequency_eV": 2.51, "resistivity_times_mean_free_path_along_best_axis_1e-16_ohm_m2": 23.3, "resistivity_times_mean_free_path_along_worst_axis_1e-16_ohm_m2": 63.1}, "ground_state": {"method": "r²SCAN", "program": "dft", "energy_above_hull_meV_per_atom": 0, "magnetic_order": "antiferromagnetic"}, "notes_on_the_results": {"notes": ["The plasma frequency is 1.32 eV in the ab plane and 2.51 along c, with a root mean square of 1.80.", "The resistivity times λ is 63.1 × 10⁻¹⁶ Ω m² in the ab plane and 23.3 along c, with a harmonic mean of 40.2.", "The remaining notes are on the crystal's structure and ground state.", "Learned potentials relaxed some other structures of this formula and put them higher, and DFT didn't calculate them, so one may still be lower.", "A non-collinear magnetic order, of which none was calculated, is likely to be lower.", "In its magnetic order, a distortion strains the crystal by up to 0.3% and shifts atoms by up to 0.04 Å, which is averaged out in the structure that is given."]}, "run_times": {"this_property": ["r²SCAN single point with band energies, 6 runs (18 atoms, 336 k-points, spin-polarised): from 1.9 min (bands at 80 k-points) to 5.5 min (bands at 279 k-points) on 16 vCPUs, summing to 20 min.", "BoltzTraP2, band interpolation and Boltzmann transport, 3 runs (18 atoms, 14 bands): from 4 s (80 irreducible k-points) to 6 s (558 irreducible k-points) on 4 vCPUs (Intel Xeon), summing to 14 s.", "Together these used 5.3 vCPU-hours."]}}